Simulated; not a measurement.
{"formula": "Sc2Cu2In", "space_group": "P4/mbm", "property": "Raman spectrum", "method": {"name": "harmonic modes at Γ, from force constants by perturbation theory in r²SCAN", "program": "The DFT code, with our own scripts for the modes and their symmetries", "known_error": "In our tests on 8 metals, half of 23 measured Raman lines were met within 2.1%, but three were 13 to 15% off."}, "notes": ["The lines' areas aren't calculated.", "The k-points can move a metal's low modes far: in our tests a denser mesh raised one by half in one metal, and made a large imaginary one real in another."], "caution": "Some of these results are doubtful; see the notes after them.", "structure": {"cell": {"a": 7.209, "c": 3.444}, "sites": [["Sc", "4g", 0.1681, 0.6681, 0], ["Cu", "4h", 0.377, 0.877, 0.5], ["In", "2b", 0, 0, 0.5]], "relaxed_in": "r²SCAN", "starting_structure": "a calculated one from the Materials Project"}, "values": {"lines_allowed_by_symmetry": 8, "strongest_line_cm-1": null, "strongest_line_percent_of_area": null, "strongest_line_efficiency_1e-9_per_cm_per_sr": null, "total_efficiency_1e-9_per_cm_per_sr": null, "lines": [{"frequency_cm-1": 118, "symmetry": "B1g", "kinetic_energy_and_motion": "Cu 71%, Sc 29%"}, {"frequency_cm-1": 135, "symmetry": "Eg", "kinetic_energy_and_motion": "Cu 82%, Sc 18%"}, {"frequency_cm-1": 143, "symmetry": "A1g", "kinetic_energy_and_motion": "Cu 54%, Sc 46%"}, {"frequency_cm-1": 190, "symmetry": "Eg", "kinetic_energy_and_motion": "Sc 82%, Cu 18%"}, {"frequency_cm-1": 192, "symmetry": "B1g", "kinetic_energy_and_motion": "Sc 71%, Cu 29%"}, {"frequency_cm-1": 202, "symmetry": "B2g", "kinetic_energy_and_motion": "Cu 98%"}, {"frequency_cm-1": 223, "symmetry": "B2g", "kinetic_energy_and_motion": "Sc 98%"}, {"frequency_cm-1": 243, "symmetry": "A1g", "kinetic_energy_and_motion": "Sc 54%, Cu 46%"}], "optical_modes_by_where_symmetry_allows_them": {"Raman": "2A1g + 2B1g + 2B2g + 2Eg", "infrared": "2A2u + 5Eu", "neither Raman nor infrared": "A1u + 2A2g + 2B1u"}}, "ground_state": {"method": "r²SCAN", "program": "dft", "energy_above_hull_meV_per_atom": 0, "magnetic_order": "none"}, "notes_on_the_results": {"notes": ["In r²SCAN the crystal has no gap, so any laser would be in resonance.", "Its harmonic spectrum, by frozen waves, has a mode of 42i cm⁻¹ at Z, so the crystal may distort at 0 K, and all of this is for the undistorted structure."]}, "run_times": {"this_property": ["r²SCAN DFPT Γ-point phonons with their ground state (10 atoms, 504 k-points): 12 min on 16 vCPUs (AMD EPYC)."]}}